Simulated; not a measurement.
{"series": "Responses to fields and strains: Wurtzites with 8 Ca on cation sites, in a cell of 48 formula units, stress-free", "what_changes": "the host", "about": "These values are gathered from the members' own records, and the series may have further members that aren't given here. A pair of members is compared in the methods that have both. The methods disagree on it if two put it in opposite orders, each by more than any stated margin, and it's otherwise too close to tell if one is within that margin. Signs are counted likewise. A percentage is null where the mean size is within the margin. Agreement between methods doesn't show that they're right.", "quantities": [{"quantity": "the wurtzite phase's static permittivity along c", "methods_and_checks": [{"for": ["ZnO", "Zn0.67Mg0.33O"], "about": "DFT, for one domain at 0 K, from structures that the learned potential PET-MAD proposed. Each functional has its own relaxations. Against measurements, the static permittivity of stress-free cells in r²SCAN+rVV10 had errors of +12 to +18% (2 values) in ZnO and its alloys."}, {"for": ["ZnS"], "about": "DFT, for one domain at 0 K, from structures that the learned potential PET-MAD proposed. Each functional has its own relaxations. This quantity wasn't checked against measurements in BeO or ZnS."}], "members": [{"member": "ZnO", "r²SCAN+rVV10": 9.85, "r²SCAN": 9.96, "PBEsol": 10.7, "LDA": 10.09, "HSE06": 9.47}, {"member": "Zn0.67Mg0.33O", "r²SCAN+rVV10": 8.85, "r²SCAN": 8.87, "PBEsol": 9.46, "LDA": 9.06, "HSE06": 8.57}, {"member": "ZnS", "r²SCAN+rVV10": 9.58, "r²SCAN": 9.48, "PBEsol": 10.04, "LDA": 10.14, "HSE06": 9.15}], "agreement": {"margin": 0.05, "all methods": {"on_each_member's_sign": {"agree": 3, "disagree": 0}, "on_each_pair's_order": {"agree": 2, "disagree": 0, "too_close_to_tell": 1}}, "r²SCAN against r²SCAN+rVV10": {"on_each_member's_sign": {"agree": 3, "disagree": 0}, "on_each_pair's_order": {"agree": 3, "disagree": 0}, "mean_difference": 0.01, "mean_absolute_difference_as_percent_of_the_mean_size": 0.8, "mean_absolute_difference_in_changes_between_members_as_percent_of_their_mean_size": 21.0}, "PBEsol against r²SCAN+rVV10": {"on_each_member's_sign": {"agree": 3, "disagree": 0}, "on_each_pair's_order": {"agree": 3, "disagree": 0}, "mean_difference": 0.64, "mean_absolute_difference_as_percent_of_the_mean_size": 6.8, "mean_absolute_difference_in_changes_between_members_as_percent_of_their_mean_size": 39.0}, "LDA against r²SCAN+rVV10": {"on_each_member's_sign": {"agree": 3, "disagree": 0}, "on_each_pair's_order": {"agree": 2, "disagree": 0, "too_close_to_tell": 1}, "mean_difference": 0.337, "mean_absolute_difference_as_percent_of_the_mean_size": 3.6, "mean_absolute_difference_in_changes_between_members_as_percent_of_their_mean_size": 35.0}, "HSE06 against r²SCAN+rVV10": {"on_each_member's_sign": {"agree": 3, "disagree": 0}, "on_each_pair's_order": {"agree": 3, "disagree": 0}, "mean_difference": -0.363, "mean_absolute_difference_as_percent_of_the_mean_size": 3.9, "mean_absolute_difference_in_changes_between_members_as_percent_of_their_mean_size": 15.0}}}, {"quantity": "the wurtzite phase's e33, in C/m²", "methods_and_checks": [{"for": ["ZnO", "Zn0.67Mg0.33O"], "about": "DFT, for one domain at 0 K, from structures that the learned potential PET-MAD proposed. Each functional has its own relaxations. Against measurements, the constants e of stress-free cells in r²SCAN+rVV10 had errors of +9 to +43% (3 values) in ZnO and its alloys."}, {"for": ["ZnS"], "about": "DFT, for one domain at 0 K, from structures that the learned potential PET-MAD proposed. Each functional has its own relaxations. This quantity wasn't checked against measurements in BeO or ZnS."}], "members": [{"member": "ZnO", "r²SCAN+rVV10": 1.65, "r²SCAN": 1.57, "PBEsol": 1.49, "LDA": 1.59, "HSE06": 1.43}, {"member": "Zn0.67Mg0.33O", "r²SCAN+rVV10": 1.83, "r²SCAN": 1.74, "PBEsol": 1.73, "LDA": 1.86, "HSE06": 1.63}, {"member": "ZnS", "r²SCAN+rVV10": 0.85, "r²SCAN": 0.72, "PBEsol": 0.74, "LDA": 0.9, "HSE06": 0.61}], "agreement": {"margin": 0.015, "all methods": {"on_each_member's_sign": {"agree": 3, "disagree": 0}, "on_each_pair's_order": {"agree": 3, "disagree": 0}}, "r²SCAN against r²SCAN+rVV10": {"on_each_member's_sign": {"agree": 3, "disagree": 0}, "on_each_pair's_order": {"agree": 3, "disagree": 0}, "mean_difference": -0.1, "mean_absolute_difference_as_percent_of_the_mean_size": 6.9, "mean_absolute_difference_in_changes_between_members_as_percent_of_their_mean_size": 5.1}, "PBEsol against r²SCAN+rVV10": {"on_each_member's_sign": {"agree": 3, "disagree": 0}, "on_each_pair's_order": {"agree": 3, "disagree": 0}, "mean_difference": -0.123, "mean_absolute_difference_as_percent_of_the_mean_size": 8.5, "mean_absolute_difference_in_changes_between_members_as_percent_of_their_mean_size": 6.1}, "LDA against r²SCAN+rVV10": {"on_each_member's_sign": {"agree": 3, "disagree": 0}, "on_each_pair's_order": {"agree": 3, "disagree": 0}, "mean_difference": 0.00667, "mean_absolute_difference_as_percent_of_the_mean_size": 3.2, "mean_absolute_difference_in_changes_between_members_as_percent_of_their_mean_size": 11.2}, "HSE06 against r²SCAN+rVV10": {"on_each_member's_sign": {"agree": 3, "disagree": 0}, "on_each_pair's_order": {"agree": 3, "disagree": 0}, "mean_difference": -0.22, "mean_absolute_difference_as_percent_of_the_mean_size": 15.2, "mean_absolute_difference_in_changes_between_members_as_percent_of_their_mean_size": 4.1}}}, {"quantity": "the wurtzite phase's d33 with its plane clamped, in pm/V", "methods_and_checks": [{"for": ["ZnO", "Zn0.67Mg0.33O"], "about": "DFT, for one domain at 0 K, from structures that the learned potential PET-MAD proposed. Each functional has its own relaxations. Against measurements, the constants d of stress-free cells in r²SCAN+rVV10 had errors of +71 to +122% (2 values) in ZnO and its alloys."}, {"for": ["ZnS"], "about": "DFT, for one domain at 0 K, from structures that the learned potential PET-MAD proposed. Each functional has its own relaxations. This quantity wasn't checked against measurements in BeO or ZnS."}], "members": [{"member": "ZnO", "r²SCAN+rVV10": 10.65, "r²SCAN": 9.94, "PBEsol": 9.43, "LDA": 9.35, "HSE06": 8.82}, {"member": "Zn0.67Mg0.33O", "r²SCAN+rVV10": 13.74, "r²SCAN": 12.7, "PBEsol": 13.17, "LDA": 13.43, "HSE06": 11.51}, {"member": "ZnS", "note": "Its own record lists a doubt. The wurtzite phase's softest strain has a modulus of 17 GPa in r²SCAN+rVV10, 20 GPa in r²SCAN, 18 GPa in PBEsol, 16 GPa in LDA and 22 GPa in HSE06, so the constants d that involve it are uncertain.", "r²SCAN+rVV10": 10.34, "r²SCAN": 8.03, "PBEsol": 8.76, "LDA": 11.19, "HSE06": 6.68}], "agreement": {"margin": 0.05, "all methods": {"on_each_member's_sign": {"agree": 3, "disagree": 0}, "on_each_pair's_order": {"agree": 2, "disagree": 1}}, "r²SCAN against r²SCAN+rVV10": {"on_each_member's_sign": {"agree": 3, "disagree": 0}, "on_each_pair's_order": {"agree": 3, "disagree": 0}, "mean_difference": -1.35, "mean_absolute_difference_as_percent_of_the_mean_size": 11.7, "mean_absolute_difference_in_changes_between_members_as_percent_of_their_mean_size": 47.1}, "PBEsol against r²SCAN+rVV10": {"on_each_member's_sign": {"agree": 3, "disagree": 0}, "on_each_pair's_order": {"agree": 3, "disagree": 0}, "mean_difference": -1.12, "mean_absolute_difference_as_percent_of_the_mean_size": 9.7, "mean_absolute_difference_in_changes_between_members_as_percent_of_their_mean_size": 29.7}, "LDA against r²SCAN+rVV10": {"on_each_member's_sign": {"agree": 3, "disagree": 0}, "on_each_pair's_order": {"agree": 2, "disagree": 1}, "mean_difference": -0.253, "mean_absolute_difference_as_percent_of_the_mean_size": 7.1, "mean_absolute_difference_in_changes_between_members_as_percent_of_their_mean_size": 63.2}, "HSE06 against r²SCAN+rVV10": {"on_each_member's_sign": {"agree": 3, "disagree": 0}, "on_each_pair's_order": {"agree": 3, "disagree": 0}, "mean_difference": -2.57, "mean_absolute_difference_as_percent_of_the_mean_size": 22.2, "mean_absolute_difference_in_changes_between_members_as_percent_of_their_mean_size": 53.8}}}, {"quantity": "the wurtzite phase's thickness coupling kt², in %", "methods_and_checks": [{"for": ["ZnO", "Zn0.67Mg0.33O"], "about": "DFT, for one domain at 0 K, from structures that the learned potential PET-MAD proposed. Each functional has its own relaxations. This quantity wasn't checked against measurements in ZnO."}, {"for": ["ZnS"], "about": "DFT, for one domain at 0 K, from structures that the learned potential PET-MAD proposed. Each functional has its own relaxations. This quantity wasn't checked against measurements in BeO or ZnS."}], "members": [{"member": "ZnO", "r²SCAN+rVV10": 16.8, "r²SCAN": 15.0, "PBEsol": 13.0, "LDA": 14.3, "HSE06": 13.1}, {"member": "Zn0.67Mg0.33O", "r²SCAN+rVV10": 24.3, "r²SCAN": 21.9, "PBEsol": 21.4, "LDA": 23.7, "HSE06": 19.8}, {"member": "ZnS", "r²SCAN+rVV10": 9.4, "r²SCAN": 6.4, "PBEsol": 6.8, "LDA": 10.1, "HSE06": 4.8}], "agreement": {"margin": 0.15, "all methods": {"on_each_member's_sign": {"agree": 3, "disagree": 0}, "on_each_pair's_order": {"agree": 3, "disagree": 0}}, "r²SCAN against r²SCAN+rVV10": {"on_each_member's_sign": {"agree": 3, "disagree": 0}, "on_each_pair's_order": {"agree": 3, "disagree": 0}, "mean_difference": -2.4, "mean_absolute_difference_as_percent_of_the_mean_size": 14.3, "mean_absolute_difference_in_changes_between_members_as_percent_of_their_mean_size": 8.1}, "PBEsol against r²SCAN+rVV10": {"on_each_member's_sign": {"agree": 3, "disagree": 0}, "on_each_pair's_order": {"agree": 3, "disagree": 0}, "mean_difference": -3.1, "mean_absolute_difference_as_percent_of_the_mean_size": 18.4, "mean_absolute_difference_in_changes_between_members_as_percent_of_their_mean_size": 8.1}, "LDA against r²SCAN+rVV10": {"on_each_member's_sign": {"agree": 3, "disagree": 0}, "on_each_pair's_order": {"agree": 3, "disagree": 0}, "mean_difference": -0.8, "mean_absolute_difference_as_percent_of_the_mean_size": 7.5, "mean_absolute_difference_in_changes_between_members_as_percent_of_their_mean_size": 21.5}, "HSE06 against r²SCAN+rVV10": {"on_each_member's_sign": {"agree": 3, "disagree": 0}, "on_each_pair's_order": {"agree": 3, "disagree": 0}, "mean_difference": -4.27, "mean_absolute_difference_as_percent_of_the_mean_size": 25.3, "mean_absolute_difference_in_changes_between_members_as_percent_of_their_mean_size": 6.0}}}, {"quantity": "the wurtzite phase's C33, in GPa", "methods_and_checks": [{"for": ["ZnO", "Zn0.67Mg0.33O"], "about": "DFT, for one domain at 0 K, from structures that the learned potential PET-MAD proposed. Each functional has its own relaxations. Against measurements, the stiffness of stress-free cells in r²SCAN+rVV10 had errors of −19 to +14% (5 values) in ZnO and its alloys."}, {"for": ["ZnS"], "about": "DFT, for one domain at 0 K, from structures that the learned potential PET-MAD proposed. Each functional has its own relaxations. This quantity wasn't checked against measurements in BeO or ZnS."}], "members": [{"member": "ZnO", "r²SCAN+rVV10": 155.0, "r²SCAN": 158.0, "PBEsol": 158.0, "LDA": 170.0, "HSE06": 162.0}, {"member": "Zn0.67Mg0.33O", "r²SCAN+rVV10": 133.0, "r²SCAN": 137.0, "PBEsol": 132.0, "LDA": 138.0, "HSE06": 141.0}, {"member": "ZnS", "r²SCAN+rVV10": 83.0, "r²SCAN": 89.0, "PBEsol": 85.0, "LDA": 80.0, "HSE06": 92.0}], "agreement": {"margin": 1.5, "all methods": {"on_each_member's_sign": {"agree": 3, "disagree": 0}, "on_each_pair's_order": {"agree": 3, "disagree": 0}}, "r²SCAN against r²SCAN+rVV10": {"on_each_member's_sign": {"agree": 3, "disagree": 0}, "on_each_pair's_order": {"agree": 3, "disagree": 0}, "mean_difference": 4.33, "mean_absolute_difference_as_percent_of_the_mean_size": 3.5, "mean_absolute_difference_in_changes_between_members_as_percent_of_their_mean_size": 4.2}, "PBEsol against r²SCAN+rVV10": {"on_each_member's_sign": {"agree": 3, "disagree": 0}, "on_each_pair's_order": {"agree": 3, "disagree": 0}, "mean_difference": 1.33, "mean_absolute_difference_as_percent_of_the_mean_size": 1.6, "mean_absolute_difference_in_changes_between_members_as_percent_of_their_mean_size": 5.6}, "LDA against r²SCAN+rVV10": {"on_each_member's_sign": {"agree": 3, "disagree": 0}, "on_each_pair's_order": {"agree": 3, "disagree": 0}, "mean_difference": 5.67, "mean_absolute_difference_as_percent_of_the_mean_size": 6.2, "mean_absolute_difference_in_changes_between_members_as_percent_of_their_mean_size": 25.0}, "HSE06 against r²SCAN+rVV10": {"on_each_member's_sign": {"agree": 3, "disagree": 0}, "on_each_pair's_order": {"agree": 3, "disagree": 0}, "mean_difference": 8.0, "mean_absolute_difference_as_percent_of_the_mean_size": 6.5, "mean_absolute_difference_in_changes_between_members_as_percent_of_their_mean_size": 2.8}}}]}